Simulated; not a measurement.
{"formula": "Sr2FeWO6", "space_group": "P2_1/c", "property": "magnetic ordering temperature, exchange couplings and magnons", "method": {"name": "r²SCAN+U (U = 2.5 eV on Fe and 3 eV on W) fit to collinear orders' energies, with a classical Monte Carlo", "program": "The DFT code and UppASD 6.0.2", "known_error": "On oxides and fluorides with a U it was mostly too low, and came within a quarter of the measured ordering temperature for 7 of 9 in our first test but only 1 of 11 in a second, where it gave 0.1 to 2 times the measured one, and it was far too high for a ferromagnetic iodide."}, "notes": ["The couplings are from the energies of collinear orders, with the relaxed crystal held. 17 runs were made, in cells of up to 40 atoms. The k-meshes have 16 to 36 points.", "The magnons are from linear spin-wave theory without anisotropy.", "The Curie–Weiss temperature is much rougher than an ordering temperature, and can have the wrong sign where couplings compete.", "A coupling's neighbours are the number of such pairs that an atom of its first site has, on average.", "With the same couplings, quantum spins S would have mean-field and Curie–Weiss temperatures (S + 1)/S times as large as these classical ones.", "With a U the couplings and magnons may still be too strong. Classical spins order too low, which can hide that in the temperature.", "The values leave out spin–orbit coupling.", "The remaining notes are on the crystal's structure and ground state.", "In our tests on oxides, the gap in r²SCAN with a U missed measured ones by 0.5 eV on average, and was about as often too wide as too narrow.", "r²SCAN+U can choose the wrong magnetic order, or give one to a crystal that really has none."], "caution": "The crystal's structure or ground state is in some doubt; see the notes after the results.", "structure": {"cell": {"a": 5.695, "b": 5.674, "c": 9.721, "beta": 126.11}, "sites": [["Sr", "4e", 0.2533, 0.0246, 0.7488], ["Fe", "2a", 0, 0, 0], ["W", "2d", 0.5, 0, 0.5], ["O", "4e", 0.1982, 0.0058, 0.2584], ["O", "4e", 0.2718, 0.7102, 0.0318], ["O", "4e", 0.3219, 0.2367, 0.0298]], "relaxed_in": "r²SCAN+U (U = 2.5 eV on Fe and 3 eV on W)", "starting_structure": "a measured one from the Crystallography Open Database"}, "values": {"neel_temperature_K": 18, "mean_field_temperature_K": 27, "curie_weiss_temperature_K": -37, "model_keeps_the_order": true, "magnon_bandwidth_meV": 4.1, "fastest_magnon_speed_km_per_s": 2.9, "slowest_magnon_speed_km_per_s": 2.3, "mean_spins_with_what_they_induce_μB": {"Fe": 4.0}, "chief_couplings": [{"pair": "Fe–Fe", "distance_Å": 5.61, "neighbours": 4, "spins": "opposed", "J_meV": -0.4}, {"pair": "Fe–Fe", "distance_Å": 5.63, "neighbours": 4, "spins": "parallel", "J_meV": -0.29}, {"pair": "Fe–Fe", "distance_Å": 5.67, "neighbours": 2, "spins": "parallel", "J_meV": -0.08}, {"pair": "Fe–Fe", "distance_Å": 5.7, "neighbours": 2, "spins": "opposed", "J_meV": -0.19}, {"pair": "Fe–Fe", "distance_Å": 7.85, "neighbours": 2, "spins": "opposed", "J_meV": -1.07}, {"pair": "Fe–Fe", "distance_Å": 8.04, "neighbours": 2, "spins": "opposed", "J_meV": -2.05}]}, "measured": ["The measured magnetic order of its Fe atoms is antiferromagnetic, at low temperature (quoted by Paul et al., arXiv:1307.2587, 2013).", "The measured Néel temperature is about 35 K, from the magnetic response, on a polycrystal (quoted by Villa Hernández et al., arXiv:1911.07610, 2019).", "A real order can be non-collinear, or repeat over a longer distance than any of the few arrangements that are calculated.", "Measured: Néel temperature 39 K (double perovskite)."], "ground_state": {"method": "r²SCAN+U", "program": "dft", "energy_above_hull_meV_per_atom": 0, "magnetic_order": "antiferromagnetic"}, "notes_on_the_results": {"notes": ["They are fitted to E = −Σ J e·e over pairs of unit vectors, so a positive J favours parallel spins. There are 6 couplings, out to 8.0 Å, which take in those of longer bonds. The fit misses the energies by 0.02 meV per spin, where those energies span 8.3 meV per spin.", "All of one atom's couplings add up to: Fe +6.94 meV. In such a sum each counts as positive where it favours this order. In the model, parallel spins lie 8.2 meV per spin above this order, with the structure held.", "In the model this order is stable against every small turn, so no spiral, canting or other order lies lower.", "The remaining notes are on the crystal's structure and ground state.", "The lowest calculated mixture of competing phases rests on the fitted energy of Fe, with which that metal's compounds are usually off by 0.1 eV for each of its atoms, and seldom by over 0.3. Alloys and other metal-rich compounds of Fe are left out in r²SCAN+U, and one of them might lower the mixture."]}, "run_times": {"this_property": ["r²SCAN+U single point, 16 runs (spin-polarised): from 14 s (20 atoms, 36 k-points) to 27 s (40 atoms, 16 k-points) on 16 vCPUs, summing to 5.5 min.", "r²SCAN+U single point (20 atoms, 36 k-points, spin-polarised): 23 s on 4 vCPUs (AMD EPYC).", "UppASD, classical Heisenberg Monte Carlo temperature scan with the model's ground state and spin waves (4 spins and 32 couplings per cell, supercells of some thousands of spins): 20 s on 16 vCPUs (AMD EPYC).", "Together these used 96 vCPU-minutes."]}}